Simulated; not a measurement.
{"step": "CH2CHC* → CHCHC* + H*", "face": "Ir(111)", "about": "Part of a network of reactions for the thermal atomic layer deposition of Ir on itself. The slab was cut from the crystal at rev-vdW-DF2's lattice (a = 3.859 Å), and is 11.1 Å thick, with its lowest 67% of atoms held. In rev-vdW-DF2's tests of this slab with Cl, CO and an adatom, a finer k-mesh than the energies' moved an energy of adsorption by up to 0.02 eV (1.0%), a wider cell (where the site was the same) by 0.05 eV (2.3%), and more held layers by 0.06 eV (2.9%), where the percentages are of those energies' mean size.", "method": "Plane-wave PAW DFT in our DFT code. rev-vdW-DF2 made the structures and vibrations, from starts that learned potentials proposed, and r²SCAN+rVV10, optB88-vdW and RPBE are single points on those structures. optB88-vdW is close kin to rev-vdW-DF2, so their agreement shows little, and RPBE has no dispersion, so it binds large fragments too weakly. A star marks what is adsorbed. Each fragment is alone in its cell on a clean face, where a film that grows is crowded and rough. Energies are electronic, with no zero-point energy unless they say so. The slab is Ir96, with its lowest 64 atoms held, in a cell of 1.03 nm² by 27.5 Å, with a dipole correction. Its k-mesh is 2×2 shifted for structures and 3×3 shifted for energies, which are extrapolated from a Gaussian smearing of 0.2 eV. Each energy had a search for lower electronic states. rev-vdW-DF2's also tested for a magnet, and the other methods have spin only where it found one. Wavenumbers are with the slab held still, so by the reduced mass the stretch of a bond to one of its atoms is too low, by up to about half where that atom is much the lighter. Reactants and products are each at their lowest found, and apart, from runs that aren't among those timed here. Atoms count as bonded within 1.22 times the sum of their covalent radii plus 0.1 Å, and hollows of different stacking aren't told apart.", "search": "The learned potential PET-MAD began 18 scans and 40 guesses with the bonds half made, and refined the lowest, which it also tried at 24 other places. Another learned potential climbed from 32 copies of the lowest tops. DFT tried 4 of the lowest paths, and a lower one may exist. Moves between sites and conformers are taken to be faster than the step. One calculator jumped between all these structures, which is the likely cause of any warning on its trajectory's energy.", "known_errors": ["Against 15 barriers of small molecules on Ru, Rh, Ir and NiAl, derived from measurements (three are those of functionals that match molecular beams, one of them RPBE), the mean absolute error was 0.41 eV (46% of the mean size) in rev-vdW-DF2, 0.50 (55%) in r²SCAN+rVV10, 0.35 (39%) in optB88-vdW and 0.16 (18%) in RPBE. On average rev-vdW-DF2 put the 7 from the gas 0.56 eV (77%) too low, the 5 splittings on the surface 0.29 eV (31%) too low and the 3 recombinations 0.28 eV (22%) too high. In rev-vdW-DF2, 29 differences between them of over 0.2 eV (0.87 on average) were 58% off, and 86% had the right sign. So rev-vdW-DF2 missed our pass mark (0.2 eV and 25%, with differences under 50% off and 85% right in sign). RPBE met it. Trends between faces are barely tested. No measured case had a halogen, a precursor or a large ligand, or was on Mo or a silicide.", "A random 162 steps were searched again on PET-MAD alone, about three times as hard and from another seed. In rev-vdW-DF2 its top was over 0.1 eV lower (about 14% of a typical barrier) in 24, and that much higher in 11. Only 10 of the lower ones were converged saddles that lead to the products, and those were at most 0.5 eV lower.", "As a test of the program alone, VASP made r²SCAN+rVV10 single points on the same structures for 1099 steps of smaller fragments without spin. Its barriers differed from our DFT code's by a mean 0.004 eV (0.6% of their mean size), and by at most 0.03."], "outcome": "The top is a saddle that was converged on DFT's forces, with a negative curvature along its mode. DFT relaxations from its two sides gave the structures before and after it. Those could stop at 0.05 eV/Å, so either may be a shelf and no true minimum.", "top_above_the_reactants_eV": {"rev-vdW-DF2": 0.71, "r²SCAN+rVV10": 0.63, "optB88-vdW": 0.81, "RPBE": 0.8, "range": "0.18 eV, 24% of their mean size (0.18 eV without RPBE)"}, "reaction_energy_eV": {"rev-vdW-DF2": 0.11, "r²SCAN+rVV10": 0.0, "optB88-vdW": 0.18, "RPBE": 0.2, "range": "0.20 eV, 163% of their mean size (0.18 eV without RPBE)", "signs": "too near zero to tell"}, "rates": {"about": "By transition-state theory, at kT/h over the highest in free energy of the top and the two sides, with no tunnelling, diffusion or count of equivalent paths. Where two fragments meet, a constant is per site, and is to be multiplied by both coverages. The adsorbate's atoms vibrate harmonically on a rigid slab, with imaginary modes and those under 50 cm⁻¹ raised to that, which understates the entropy of what is loosely bound.", "°C": [200, 300, 400], "forward": {"rev-vdW-DF2_zero_point_change_to_the_top_eV": -0.14, "rev-vdW-DF2_prefactor_over_the_top_at_300_°C_per_s": "8.7e+12", "log10_rate_constant_per_s": {"rev-vdW-DF2": [6.8, 7.9, 8.7], "r²SCAN+rVV10": [7.6, 8.6, 9.3], "optB88-vdW": [5.6, 7.0, 7.9], "RPBE": [5.8, 7.1, 8.0], "range": [2.0, 1.6, 1.4], "range_without_RPBE": [2.0, 1.6, 1.4]}}, "backward": {"rev-vdW-DF2_zero_point_change_to_the_top_eV": -0.02, "rev-vdW-DF2_prefactor_over_the_top_at_300_°C_per_s": "5.5e+12", "log10_rate_constant_per_s": {"rev-vdW-DF2": [6.6, 7.7, 8.4], "r²SCAN+rVV10": [6.2, 7.4, 8.2], "optB88-vdW": [6.2, 7.4, 8.2], "RPBE": [6.6, 7.6, 8.4], "range": [0.4, 0.3, 0.2], "range_without_RPBE": [0.4, 0.3, 0.2]}}}, "in_rev-vdW-DF2": {"apart": {"CH2CHC*": "C to 3 Ir; C to 1 Ir (×2)", "CHCHC*": "C to 3 Ir; C to 1 Ir; C to 2 Ir", "H*": "H to 1 Ir"}, "along_the_path": {"before": {"eV_against_the_top_on_the_structures_mesh": -0.42, "parting_C4–H5_Å": 1.09, "bonded": "C to 3 Ir; C to 1 Ir (×2)"}, "top": {"eV_against_the_top_on_the_structures_mesh": 0.0, "parting_C4–H5_Å": 1.46, "bonded": "C to 3 Ir; C to 1 Ir; C to 2 Ir; H to 1 Ir"}, "after": {"eV_against_the_top_on_the_structures_mesh": -0.46, "parting_C4–H5_Å": 2.7, "bonded": "C to 3 Ir; C to 1 Ir; C to 2 Ir; H to 2 Ir"}}, "at_the_top": {"bonds_to_the_slab_Å": {"C1–Ir(s)": [1.97, 2.0, 2.16], "C2–Ir(s)": [2.19], "C4–Ir(s)": [2.11, 2.25], "H5–Ir(s)": [1.68]}, "own_bonds_Å": {"C1–C2": 1.44, "C2–H3": 1.09, "C2–C4": 1.45, "C4–H6": 1.1}, "bader_charge_e": -0.41, "bader_charges_e": {"C1": -0.37, "C2": -0.04, "H3": 0.09, "C4": -0.2, "H5": 0.04, "H6": 0.08}, "work_function_eV": {"clean": 5.75, "with_it": 5.01}, "d_band_centre_of_the_bonded_atoms_when_clean_eV": -2.13, "largest_move_of_a_slab_atom_Å": 0.21, "wavenumbers_cm-1": "746i 239 261 392 435 506 517 548 700 836 944 1047 1144 1202 1305 1865 3024 3058", "structure_Å": "C1 0.00 0.00 1.26; C2 1.07 -0.35 2.15; H3 0.96 -1.08 2.96; C4 2.37 0.17 1.82; H5 2.49 1.63 1.84; H6 3.20 -0.19 2.44; Ir(s) -1.34 -0.95 0.11; Ir(s) 1.51 -1.02 0.11; Ir(s) 0.03 1.54 0.03; Ir(s) 2.81 1.46 0.20"}}, "run_times": ["a search for a fragment's poses with the learned potential PET-MAD (102 atoms): 191 s on 16 vCPUs (AMD EPYC).", "a search for a step's saddles with the learned potential PET-MAD (102 atoms): 653 s on 16 vCPUs (AMD EPYC).", "rev-vdW-DF2 search for a saddle and its ends in our DFT code, with the learned potential PET-MAD choosing the steps, 2 runs (102 atoms): 486 to 975 s each on 16 vCPUs (AMD EPYC).", "rev-vdW-DF2 relaxation of a slab in our DFT code (96 atoms): 58 s on 16 vCPUs (AMD EPYC).", "rev-vdW-DF2 single point on a slab in our DFT code, with a search for lower electronic states, 3 runs (96 to 102 atoms): 30 to 457 s each on 16 vCPUs (AMD EPYC).", "r²SCAN+rVV10 single point on a slab in our DFT code, with a search for lower electronic states, 2 runs (96 to 102 atoms): 206 to 304 s each on 16 vCPUs (AMD EPYC).", "optB88-vdW single point on a slab in our DFT code, with a search for lower electronic states, 2 runs (96 to 102 atoms): 52 to 74 s each on 16 vCPUs (AMD EPYC).", "RPBE single point on a slab in our DFT code, with a search for lower electronic states, 2 runs (96 to 102 atoms): 39 to 62 s each on 16 vCPUs (AMD EPYC).", "searches for saddles and their ends with a learned potential, and not DFT (102 atoms): 13 s on one shared H100.", "rev-vdW-DF2 force constants of an adsorbate by finite differences in our DFT code (102 atoms): 699 s on 16 vCPUs (AMD EPYC)."]}